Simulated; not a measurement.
{"formula": "ZnInAsTe", "space_group": "R3m", "property": "self-trapping of a carrier as a small polaron", "of": {"carrier": "hole"}, "method": {"name": "r²SCAN+rVV10 supercell at one k-point, searched from several distortions in PBEsol, with the carrier's self-interaction avoided by taking its energy from an orbital of the distorted, neutral cell and its forces from a run with a twentieth of it", "program": "VASP 6.6.1, with our DFT code for the permittivities", "known_error": "In 34 cases in oxides and halides, of which only three were free holes, it agreed with measurement on whether a carrier traps itself."}, "notes": ["A starting distortion around a single atom was calculated for As, Te and In, and for no other element.", "The values leave out spin–orbit coupling.", "The remaining notes are on the crystal's structure and ground state.", "Without spin–orbit coupling, a narrow gap in r²SCAN+rVV10 of a compound of Sb, Te, Hg or Tl can be too wide as well as too narrow.", "With spin–orbit coupling a gap in r²SCAN+rVV10 is usually too narrow, so it needn't be nearer the real one than the gap without."], "structure": {"cell": {"a": 4.303, "c": 21.095}, "sites": [["Zn", "3a", 0, 0, 0], ["In", "3a", 0, 0, 0.4875], ["As", "3a", 0, 0, 0.1149], ["Te", "3a", 0, 0, 0.6227]], "relaxed_in": "r²SCAN+rVV10", "starting_structure": "a calculated one, made by putting other elements into a structure from the Materials Project or the Crystallography Open Database and relaxing it with the learned potential PET-OMat"}, "values": {"trapping_energy_eV": 0.0}, "ground_state": {"method": "r²SCAN+rVV10", "program": "our DFT code", "energy_above_hull_meV_per_atom": 10, "magnetic_order": "none"}, "notes_on_the_results": {"notes": ["The supercell has 48 atoms, and its images lie 11.4 Å apart. In that cell, at one mean-value k-point, away from Γ, VASP relaxed four starting distortions with PBEsol, in which none bound the hole, and then the likeliest of them with r²SCAN+rVV10. In r²SCAN+rVV10, at that k-point, the undistorted cell's highest filled orbital is 40% on Te, 37% on As, 14% on Zn and 10% on In, counting only what lies within spheres about the atoms.", "No self-trapped hole was found. From the likeliest starting structure it spread too far to count as localised in both functionals, even when the forces that it exerts on the atoms were artificially increased. So the trapping energy is given as 0. A large polaron, wider than the cell, isn't ruled out."]}, "run_times": {"this_property": ["Our DFT code, r²SCAN single point, 2 runs (4 atoms): 5 s (108 k-points) and 6 s (392 k-points) on 4 vCPUs.", "Our DFT code, r²SCAN single point with band energies, 4 runs (4 atoms, 196 k-points): from 8 s (bands at 12 k-points) to 19 s (bands at 150 k-points) on 4 vCPUs (Intel Xeon), summing to 45 s.", "Our DFT code, r²SCAN DFPT Γ-point phonons, permittivity and Born charges with their ground state (4 atoms, 392 k-points, further k-points of its own for the field's response): 73 s on 16 vCPUs (AMD EPYC)."]}}